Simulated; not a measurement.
{"formula": "Bi2OF4", "space_group": "C2/c", "property": "refractive index and optical absorption", "method": {"name": "r²SCAN by independent particles, moved to HSE06's gap, without excitons, local fields, phonons or spin–orbit coupling", "program": "dft", "known_error": "In our tests on 54 crystals with direct gaps over 1.2 eV, it missed the refractive index measured below the gap by 3% on average, while Abbe numbers were about a quarter too high, and absorption near the edge was often only half the measured."}, "notes": ["Local fields would lower the index and the absorption most for light polarised perpendicular to its layers. In our tests on four layered semiconductors, that index less the one within the layers was 0.2 to 0.6 too high, so a large birefringence may be half the real one, and a small one many times too small or of the wrong sign. If p, d or f levels of Bi form a band edge, spin–orbit coupling mixes them, which can brighten a weak or forbidden transition, though not one that parity forbids, and can shrink the spread between polarisations.", "The onsets share the error of HSE06's gap. In our tests on 56 compounds of Tl, Pb or Bi, HSE06 without spin–orbit coupling missed the measured gap by 0.5 eV on average, and was usually too wide.", "Coordinates of k are in the reciprocal axes of the conventional cell.", "The remaining notes are on the crystal's structure and ground state.", "With spin–orbit coupling a gap in r²SCAN is usually too narrow, so it needn't be nearer the real one than the gap without."], "caution": "Some of these results are doubtful; see the notes after them.", "values": {"refractive_index_at_long_wavelengths": 1.95, "electronic_permittivity": 3.81, "refractive_index_at_589_nm": 1.99, "refractive_index_at_589_nm_by_polarisation": {"along b": 1.98, "at 3° from a": 1.98, "nearly perpendicular to the ab plane": 2.01}, "birefringence_at_long_wavelengths": 0.029, "birefringence_at_589_nm": 0.032, "abbe_number": 36, "onset_of_direct_absorption_at_1_per_μm_eV": 5.84, "onset_above_band_gap_eV": 0.14, "onset_of_direct_absorption_at_10_per_μm_eV": 6.18, "direct_absorption_at_589_nm_per_μm": 0, "efficiency_of_an_ideal_solar_cell_0.5_μm_thick_by_direct_absorption_percent": 0.0}, "structure": {"cell": {"a": 13.236, "b": 5.98, "c": 5.488, "beta": 115.07}, "sites": [["Bi", "8f", 0.1086, 0.2186, 0.1437], ["O", "4e", 0, 0.9817, 0.25], ["F", "8f", 0.0765, 0.3597, 0.5109], ["F", "8f", 0.2246, -0.013, 1.0075]], "relaxed_in": "r²SCAN", "starting_structure": "a calculated one from the Materials Project"}, "ground_state": {"method": "r²SCAN", "program": "dft", "energy_above_hull_meV_per_atom": 0, "magnetic_order": "none"}, "notes_on_the_results": {"notes": ["Every transition is moved up by 0.82 eV, which makes the least direct gap 5.81 eV, as in HSE06. The band gap in HSE06 is 5.69 eV, and without phonons nothing is absorbed between the two.", "The transition across r²SCAN's least direct gap, at a point near k = (1, 0.33, 0), is weak: its Kane energy 2|p|²/m is 0.71 eV, as a mean over polarisations. The first transition at that point whose mean Kane energy is 1 eV or more lies 0.66 eV higher.", "Some polarisation reaches 1 per μm at 5.81 eV, and at 6.12 eV all of them do, a spread of 0.31 eV. The first polarisation lies along b and the last along a, 90° apart.", "Up to 13 eV, the mean ε₂, smoothed, has peaks of 6.6 at 6.8 eV and 7.7 at 8.9 eV.", "Spin–orbit coupling, which is left out, narrows the least direct gap by 0.80 eV, and may move the onsets by as much.", "The remaining notes are on the crystal's structure and ground state.", "The crystal's relaxation moved far from the starting structure.", "Without spin–orbit coupling, a wide gap in r²SCAN of an oxide of Bi is typically within about 10% of the measured edge of absorption."]}, "run_times": {"this_property": ["HSE06 single point with band energies (14 atoms, 30 k-points, bands at 9 k-points): 25 s on 16 vCPUs (AMD EPYC).", "r²SCAN single point with independent-particle optics, 2 runs (14 atoms, 75 k-points): 12 s (1 k-point for the optics, 27 empty bands) and 2.8 min (43 empty bands) on 4 vCPUs (AMD EPYC).", "Together these used 18 vCPU-minutes."]}}